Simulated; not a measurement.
{"formula": "SrMgAgGe2", "space_group": "I-4m2", "property": "relaxed structure and formation energy", "method": {"name": "r²SCAN", "program": "dft", "known_error": "On alloys and other crystals with few anions or none in our tests, it missed measured formation enthalpies by 0.05 eV per atom and volumes by 1.5% on average. Its competing phases and elements may have used one too. Put on one zero, their energies agreed within 0.13 meV per atom in nine of ten, but about one magnetic run in fifty ended in another state."}, "notes": ["A learned potential took the relaxation's first steps, and DFT finished it. No distortion of lower symmetry was looked for, except any that an order of spins or orbitals brings, so the crystal may be unstable against one.", "The hull is built from a list of measured and predicted phases of these elements, in the same method. Most of those were relaxed by a learned potential and then loosely by DFT, which in a few left the potential's cell as it was.", "In our tests the cohesive energies of 22 transition metals missed by 0.4 eV per atom on average, and a compound carries its elements' errors in proportion.", "The states at the Fermi level are averaged over about 0.1 eV.", "Our list of phases has no other structure of this formula, so none was compared."], "values": {"formation_energy_eV_per_atom": -0.48, "energy_above_hull_meV_per_atom": 0, "cohesive_energy_eV_per_atom": 3.31, "band_gap_eV": 0.0, "states_at_fermi_level_per_eV_per_atom": 0.22, "unenhanced_sommerfeld_coefficient_mJ_per_K2_per_mol_of_atoms": 0.51, "density_g_per_cm3": 5.48, "volume_Å3_per_atom": 22.13, "magnetic_order": "none", "dimensions_of_bonding": 3, "is_polar": false, "nearest_neighbours_Å": {"Ge–Ge": 2.49, "Ag–Ge": 2.72, "Mg–Ge": 2.72, "Sr–Ge": 3.36}, "neighbours": {"Sr": "8 Ge at 3.36 Å, 4 Mg at 3.59 Å and 4 Ag at 3.59 Å", "Mg": "4 Ge at 2.72 Å, 4 Ag at 3.12 Å and 4 Sr at 3.59 Å", "Ag": "4 Ge at 2.72 Å, 4 Mg at 3.12 Å and 4 Sr at 3.59 Å", "Ge": "1 Ge at 2.49 Å, 2 Mg at 2.72 Å, 2 Ag at 2.72 Å and 4 Sr at 3.36 Å"}, "lowest_mixture_of_other_formulas": [{"formula": "Sr2AgGe3", "space_group": "Fmmm", "share_of_atoms": 0.549, "formation_energy_eV_per_atom": -0.6, "structure_is_from": "OQMD"}, {"formula": "Mg2Ge", "space_group": "Fm-3m", "share_of_atoms": 0.274, "formation_energy_eV_per_atom": -0.351, "structure_is_from": "the Materials Project"}, {"formula": "Mg3Ag13", "space_group": "P4mm", "share_of_atoms": 0.091, "formation_energy_eV_per_atom": -0.098, "structure_is_by_analogy": true}, {"formula": "SrAg2Ge2", "space_group": "I4/mmm", "share_of_atoms": 0.086, "formation_energy_eV_per_atom": -0.362, "structure_is_from": "the Materials Project"}], "energy_above_that_mixture_meV_per_atom": -14}, "structure": {"cell": {"a": 4.417, "c": 11.339}, "sites": [["Sr", "2a", 0, 0, 0], ["Mg", "2c", 0, 0.5, 0.25], ["Ag", "2d", 0, 0.5, 0.75], ["Ge", "4e", 0, 0, 0.3902]], "relaxed_in": "r²SCAN", "before_relaxation": {"source": "a calculated one from the Open Quantum Materials Database", "space_group": "I-4m2", "cell": {"a": 4.44, "c": 11.359}, "sites": [["Sr", "2a", 0, 0, 0], ["Mg", "2c", 0, 0.5, 0.25], ["Ag", "2d", 0, 0.5, 0.75], ["Ge", "4e", 0, 0, 0.3895]]}}, "notes_on_the_results": {"notes": ["The formation energy is relative to fcc Sr (ferromagnetic in r²SCAN, unlike the real metal; the moments lower it by about 8 meV per atom), hcp Mg, fcc Ag and diamond Ge.", "The relaxed crystal is itself among the listed phases, one from OQMD.", "No moments survive from a start with parallel spins."]}, "run_times": {"relaxation_and_ground_state": ["The learned potential PET-MAD, first guess at the structure, which DFT may not use (5 atoms): 11 s on 4 vCPUs (AMD EPYC).", "r²SCAN single point, 4 runs (5 atoms): from 8 s (288 k-points, light settings) to 13 s (288 k-points, spin-polarised, light settings) on 4 vCPUs (AMD EPYC), summing to 43 s.", "r²SCAN relaxation (5 atoms, 400 k-points, 5 steps): 15 s on 4 vCPUs (AMD EPYC).", "r²SCAN single point with band energies (5 atoms, 400 k-points, bands at 184 k-points): 21 s on 4 vCPUs (AMD EPYC).", "Together these used 6.0 vCPU-minutes."]}}